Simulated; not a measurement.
{"formula": "K2NaCo(CN)6", "space_group": "P2_1/c", "property": "Bader charges", "method": {"name": "r²SCAN, with Bader's analysis of the density", "program": "our DFT code", "known_error": "In our tests on over 100 crystals, our DFT code's and VASP's mean charges of an element differed by 0.01 e in the median, and by about 0.3 e at most, in perchlorates, where our DFT code's match a calculation with all the electrons."}, "notes": ["A Bader charge is not an oxidation state: in a salt it's usually smaller, and in an alloy it also counts how the atoms share the space.", "Our own script averages the atoms' charges, and gives any maximum of the density on a bond between two like atoms of a non-metal or metalloid to those atoms.", "The remaining notes are on the crystal's structure and ground state.", "The gap in r²SCAN is typically 20 to 30% too narrow, by our tests.", "r²SCAN puts the magnetic metals Cr, Fe and Co too low in energy beside many of their compounds, so this crystal's energy above the hull may be too high."], "values": {"mean_charges_e": {"K": 0.9, "Na": 0.9, "Co": 1.01, "C": 0.86, "N": -1.48}, "mean_basin_volumes_Å3": {"K": 21.9, "Na": 8.8, "Co": 7.7, "C": 10.6, "N": 23.6}}, "structure": {"cell": {"a": 6.997, "b": 7.516, "c": 12.257, "beta": 123.5}, "sites": [["K", "4e", 0.2159, 0.0819, 0.7454], ["Na", "2a", 0, 0, 0], ["Co", "2d", 0.5, 0, 0.5], ["C", "4e", 0.2429, 0.1314, 0.4616], ["C", "4e", 0.324, 0.7084, 0.9511], ["C", "4e", 0.4161, 0.0282, 0.3273], ["N", "4e", 0.0803, 0.2115, 0.4351], ["N", "4e", 0.2094, 0.6653, 0.4193], ["N", "4e", 0.3616, 0.0488, 0.2198]], "relaxed_in": "r²SCAN", "starting_structure": "a measured one from the Crystallography Open Database"}, "ground_state": {"method": "r²SCAN", "program": "our DFT code", "energy_above_hull_meV_per_atom": 61, "magnetic_order": "none"}, "run_times": {"this_property": ["Our DFT code, r²SCAN single point with Bader charges (32 atoms, 72 k-points): 26 s on 16 vCPUs (AMD EPYC)."]}}